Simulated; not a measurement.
{"formula": "ScIrAs", "space_group": "P-62m", "property": "relaxed structure and formation energy", "method": {"name": "r²SCAN", "program": "our DFT code", "known_error": "On compounds other than oxides and halides in our tests, it missed measured formation enthalpies by 0.06 eV per atom and volumes by 1.6% on average. Its competing phases and elements may have used any of our builds. Put on one zero, their energies agreed within 0.13 meV per atom in nine of ten, but about one magnetic run in fifty ended in another state."}, "notes": ["A learned potential took the relaxation's first steps, and DFT finished it. No distortion of lower symmetry was looked for, except any that an order of spins or orbitals brings, so the crystal may be unstable against one.", "The values with spin–orbit coupling rest on a further run, with no atom moved. All the others leave it out. In our tests on six compounds, our DFT code and VASP differed by 0.01 eV per atom on average in the coupling's effect on the formation energy.", "The hull is built from a list of measured and predicted phases of these elements, in the same method. Most of those were relaxed by a learned potential and then loosely by DFT, which in a few left the potential's cell as it was.", "In our tests the cohesive energies of 22 transition metals missed by 0.4 eV per atom on average, and a compound carries its elements' errors in proportion.", "The states at the Fermi level are averaged over about 0.1 eV.", "A label such as As1 counts that element's sites, in the structure's order.", "The formation energy is relative to hcp Sc (ferromagnetic in r²SCAN, unlike the real metal; the moments lower that metal by about 40 meV per Sc atom), fcc Ir and black As (not its usual form).", "Our list of phases has no other structure of this formula, so none was compared."], "structure": {"cell": {"a": 6.51, "c": 4.023}, "sites": [["Sc", "3f", 0.4224, 0, 0], ["Ir", "3g", 0.7534, 0, 0.5], ["As", "1a", 0, 0, 0], ["As", "2d", "1/3", "2/3", 0.5]], "relaxed_in": "r²SCAN", "before_relaxation": {"source": "a calculated one, made by putting other elements into a structure from the Materials Project or the Crystallography Open Database and relaxing it with the learned potential PET-OMat", "space_group": "P-62m", "cell": {"a": 6.599, "c": 3.997}, "sites": [["Sc", "3f", 0.42, 0, 0], ["Ir", "3g", 0.7528, 0, 0.5], ["As", "1a", 0, 0, 0], ["As", "2d", "1/3", "2/3", 0.5]]}}, "values": {"formation_energy_eV_per_atom": -1.071, "energy_above_hull_meV_per_atom": 25, "cohesive_energy_eV_per_atom": 5.74, "band_gap_eV": 0.0, "states_at_fermi_level_per_eV_per_atom": 0.53, "unenhanced_sommerfeld_coefficient_mJ_per_K2_per_mol_of_atoms": 1.25, "density_g_per_cm3": 10.53, "volume_Å3_per_atom": 16.41, "magnetic_order": "none", "formation_energy_with_spin_orbit_eV_per_atom": -1.057, "band_gap_with_spin_orbit_eV": 0.0, "states_at_fermi_level_with_spin_orbit_per_eV_per_atom": 0.49, "dimensions_of_bonding": 3, "is_polar": false, "nearest_neighbours_Å": {"Ir–As": 2.5, "Sc–As": 2.75}, "neighbours": {"Sc": "5 As (1 at 2.75 and 4 at 2.80 Å), 6 Ir (2 at 2.95 and 4 at 3.13 Å) and 4 Sc at 3.37 Å [1 more As at 3.76 Å]", "Ir": "4 As (2 at 2.50 and 2 at 2.57 Å), 2 Ir at 2.78 Å and 6 Sc (2 at 2.95 and 4 at 3.13 Å) [IrAs₄ tetrahedron, angles 97 to 114°]", "As1": "6 Ir at 2.57 Å and 3 Sc at 2.75 Å", "As2": "3 Ir at 2.50 Å and 6 Sc at 2.80 Å [AsIr₃Sc₆ tricapped trigonal prism]"}, "lowest_mixture_of_other_formulas": [{"formula": "ScAs", "space_group": "Fm-3m", "share_of_atoms": 0.578, "formation_energy_eV_per_atom": -1.593, "structure_is_from": "the Materials Project"}, {"formula": "ScIr7", "space_group": "Fm-3m", "share_of_atoms": 0.356, "formation_energy_eV_per_atom": -0.389, "structure_is_from": "Alexandria"}, {"formula": "IrAs2", "space_group": "P2_1/c", "share_of_atoms": 0.067, "formation_energy_eV_per_atom": -0.555, "structure_is_from": "the Materials Project"}], "energy_above_that_mixture_meV_per_atom": 25}, "notes_on_the_results": {"notes": ["Through its 5 As, Sc shares edges with 6 Sc and 6 Ir, and corners with 10 Sc (Sc–As–Sc 120 to 139°) and 6 Ir. Through its 4 As, Ir shares edges with 6 Sc and 2 Ir, and corners with 6 Sc and 10 Ir (Ir–As–Ir 103 to 144°).", "The relaxed crystal is itself among the listed phases, one built by analogy with a form of ScIrP.", "No lower state came from starting with parallel or opposed spins."]}, "run_times": {"relaxation_and_ground_state": ["The learned potential PET-MAD, first guess at the structure, which DFT may not use (9 atoms): 10 s on 4 vCPUs (AMD EPYC).", "Our DFT code, r²SCAN single point, 8 runs (9 atoms): from 10 s (324 k-points, light settings) to 30 s (324 k-points, spin-polarised, light settings) on 4 vCPUs (AMD EPYC), summing to 2.3 min.", "Our DFT code, r²SCAN single point, 4 runs (18 atoms, spin-polarised, light settings): from 15 s to 27 s (both of those: 180 k-points) on 16 vCPUs (AMD EPYC), summing to 89 s.", "Our DFT code, r²SCAN relaxation (9 atoms, 360 k-points, 5 steps): 20 s on 4 vCPUs (AMD EPYC).", "Our DFT code, r²SCAN single point with band energies (9 atoms, 360 k-points, bands at 134 k-points): 23 s on 4 vCPUs (AMD EPYC).", "Our DFT code, r²SCAN single point with density of states (9 atoms, 175 k-points, 1,400-point k-mesh for the density of states): 17 s on 4 vCPUs (AMD EPYC).", "Our DFT code, r²SCAN+SOC single point with density of states (9 atoms, 175 k-points, 1,400-point k-mesh for the density of states): 28 s on 16 vCPUs (AMD EPYC).", "Together these used 45 vCPU-minutes."]}}